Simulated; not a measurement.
{"formula": "Zr2MnCoIr2Al2", "space_group": "P-4m2", "property": "magnetic moments under pressure", "method": {"name": "r²SCAN, from cells of slightly less and more volume with the shape and atoms relaxed, at 0 K", "program": "dft", "known_error": "In our tests of r²SCAN on three strongly magnetic metals, the net moment's fall with pressure was within 12% of the measured one in two of them, but three times too small in YFe₂, and in 29 crystals whose d ln m/d ln V was 1 or more, another meta-GGA found no magnetic order in half, and typically differed by a factor of two in the rest."}, "notes": ["The values leave out spin–orbit coupling.", "The remaining notes are on the crystal's structure and ground state.", "r²SCAN puts the magnetic metals Cr, Fe and Co too low in energy beside many of their compounds, so one that has been made can seem unstable, most of all where that element is among its competing phases.", "r²SCAN can give a metal moments that are too large, or that the real one lacks, and can choose the wrong order."], "structure": {"cell": {"a": 4.431, "c": 6.362}, "sites": [["Zr", "2g", 0, 0.5, 0.256], ["Mn", "1a", 0, 0, 0], ["Co", "1c", 0.5, 0.5, 0.5], ["Ir", "1b", 0.5, 0.5, 0], ["Ir", "1d", 0, 0, 0.5], ["Al", "2g", 0, 0.5, 0.7403]], "relaxed_in": "r²SCAN", "starting_structure": "a calculated one from the Open Quantum Materials Database"}, "values": {"log_moment_slope_with_log_volume": 0.72, "hydrostatic_bulk_modulus_GPa": 168}, "ground_state": {"method": "r²SCAN", "program": "dft", "energy_above_hull_meV_per_atom": 57, "magnetic_order": "ferrimagnetic"}, "notes_on_the_results": {"notes": ["With 2% less and more volume (steps of 0.02 in ln V), and the shape and atoms relaxed, in the same magnetic order, the pressure changes by +3.49 and −3.24 GPa, which is a bulk modulus of 168 GPa. Each 1% of volume changes a by 0.32% and c by 0.36%.", "The integral of the spin density's size, which is 0.82 μB per atom, changes by −1.53% when squeezed and by +1.37% when stretched, so d ln m/d ln V is 0.72. The net moment changes by −0.050 and +0.038 μB per formula unit."]}, "run_times": {"this_property": ["r²SCAN relaxation in a fixed cell, 5 runs (8 atoms, 720 k-points, spin-polarised): from 24 s (1 step) to 64 s (3 steps) on 16 vCPUs (Intel Xeon), summing to 3.3 min."]}}